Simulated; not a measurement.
{"formula": "K2Mg2AsP", "space_group": "P4mm", "property": "point defect", "of": {"defect": "O on As's site"}, "method": {"name": "r²SCAN+rVV10 supercell at one k-point, searched from several starting structures in PBEsol, corrected for its size, and set against HSE06's band edges", "program": "VASP 6.6.1, with our DFT code for the band edges and the permittivity, and pydefect 0.10.1 for the correction"}, "notes": ["Charges from +1 to −1 were calculated, in a supercell of 48 atoms whose images lie 11.8 Å apart. There, at one mean-value k-point, away from Γ, VASP relaxed ten defect structures with PBEsol, and then, with r²SCAN+rVV10, the best at each charge that the defect held. A relaxation stops, often at its first step in the second functional, once it is predicted to gain under 4 meV more in the first or 8 meV in the second, and that gain is counted. One that runs out of steps may have up to 50 meV left. The size correction (after Kumagai and Oba) uses a static permittivity of 8.2 to 11.2 by axis.", "O₂ is taken as no richer than at 1000 K and 1 bar, and all else is at 0 K.", "Only the nearest neighbours are listed, so longer bonds may be left out.", "The remaining notes are on the crystal's structure and ground state.", "The gap in r²SCAN+rVV10 is typically 20 to 30% too narrow, by our tests."], "values": {"host_band_gap_eV": 2.27, "stable_charges": [1, 0], "transition_levels": [{"charges": "+1/0", "above_valence_band_eV": 1.67, "below_conduction_band_eV": 0.6}], "formation_energy_with_fermi_level_at_valence_band_top_eV": {"+1": 0.41, "0": 2.08, "-1": 4.61}, "formation_energy_with_fermi_level_in_mid_gap_eV": 1.55, "growth_for_these_energies": {"favours_the_defect": "most", "chemical_potentials_from_elements_at_0_K_eV": {"O": -5.37, "As": -1.87}, "in_equilibrium_with": ["elemental K", "solid KMgAs from the Materials Project", "solid MgO from the Materials Project"]}, "unpaired_electrons": {"+1": 0, "0": 1}, "capture_of_a_carrier": {"charge_before": 0, "captures": "hole", "zero_phonon_line_eV": 1.67, "relaxation_energy_eV": 0.3, "mean_phonon_energy_meV": 35, "huang_rhys_factor": 8.7, "classical_barrier_to_nonradiative_capture_eV": 1.57, "emission_peak_if_radiative_eV": 1.37, "emission_width_at_300_K_eV": 0.31}}, "structure": {"cell": {"a": 4.481, "c": 7.607}, "sites": [["K", "1a", 0, 0, 0], ["K", "1b", 0.5, 0.5, 0.2791], ["Mg", "2c", 0.5, 0, 0.645], ["As", "1a", 0, 0, 0.4495], ["P", "1b", 0.5, 0.5, 0.8278]], "relaxed_in": "r²SCAN+rVV10", "starting_structure": "a calculated one from the Open Quantum Materials Database"}, "ground_state": {"method": "r²SCAN+rVV10", "program": "our DFT code", "energy_above_hull_meV_per_atom": 2, "magnetic_order": "none"}, "notes_on_the_results": {"notes": ["Aligned by the mean electrostatic potential, HSE06's valence-band top lies 0.25 eV below r²SCAN+rVV10's, and its conduction-band bottom level with r²SCAN+rVV10's, whose gap is 2.02 eV with the supercell's settings. Unless it is said below, a deep level stays put while those edges move, so its depth changes by that edge's shift.", "No negative state was found to be stable in the gap (though the crossing (0/−1) lies only 0.25 eV inside the conduction band).", "At a charge of +1, it has 4 Mg at 2.11 Å and 1 K at 3.08 Å, where As had 4 Mg at 2.69 Å and 5 K at 3.42 Å (of which 5 K are now 4.19 to 4.78 Å away), and lies 1.2 Å off the site. At a charge of 0, with one unpaired electron and 72% of the atoms' spin on five K and one O, it has 4 Mg at 2.08 Å and 1 K at 2.86 Å, where As had 4 Mg at 2.69 Å and 5 K at 3.42 Å (of which 5 K are now 4.25 to 4.96 Å away), and lies 1.4 Å off the site.", "These energies put the crystal 2 meV per atom above its competing phases of other formulas, which is within the functional's error, so it is taken as level with them, which narrows the chemical potentials' range or fixes them.", "At a charge of 0 the defect can capture a hole from the valence-band top, which frees 1.67 eV. The atoms then move, by 1.6 amu^½ Å in mass-weighted distance, and give 0.30 eV to phonons, so the emission peaks at 1.37 eV. Of that relaxation, 0.14 eV is the correction for the cell's size, mostly for the ions' polarisation beyond it. The motion and its forces are only those within the cell. By the forces that set off that motion, the phonons' mean energy is 35 meV, and so the Huang–Rhys factor is 8.7. That makes the band 0.24 eV wide at half its height in the cold, and 0.31 eV at 300 K. The two states' parabolas cross 1.6 eV up, which is the classical barrier to capture without light. Any error in HSE06's gap passes into these energies. Stiff modes rule the phonons' mean energy, so the Huang–Rhys factor is a lower bound. In our tests in GaN, this method's emission peaks were 0.15 to 0.9 eV too low."], "on_the_method": {"known_error": "Twenty donors' levels were 0.15 eV from measured ones on average, but the seven deeper than 0.1 eV were 0.4 off and the worst 1.4; formation energies were 0.5 eV off for Schottky and Frenkel pairs, nearly all in halides, and a like calculation of neutral oxygen vacancies was 0.8 eV off."}}, "run_times": {"this_property": ["Our DFT code, r²SCAN single point, 2 runs (6 atoms): 7 s (75 k-points) and 12 s (294 k-points) on 4 vCPUs (Intel Xeon).", "Our DFT code, r²SCAN single point with band energies, 3 runs (6 atoms): from 5 s (128 k-points, bands at 4 k-points) to 18 s (75 k-points, bands at 64 k-points) on 4 vCPUs, summing to 29 s.", "Our DFT code, HSE06 single point with band energies (6 atoms, 75 k-points, bands at 2 k-points): 14 s on 16 vCPUs (AMD EPYC).", "Our DFT code, r²SCAN DFPT Γ-point phonons, permittivity and Born charges with their ground state (6 atoms, 100 k-points, further k-points of its own for the field's response): 39 s on 4 vCPUs (AMD EPYC).", "pydefect, finite-size charge corrections, 11 runs: 2 to 3 s each on 4 vCPUs (AMD EPYC), summing to 24 s.", "Its runs, timed or not, include those on the perfect crystal, and any on an element, but not those behind its hull of competing phases."]}}